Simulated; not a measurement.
{"formula": "Sc2HfAlC", "space_group": "P4/mmm", "property": "surface energy and work function", "of": {"face": "(1 0 1)", "termination": "half a plane of ScHf, with ScAlC at 1.58 Å beneath it as cut"}, "method": {"name": "r²SCAN on a slab", "program": "dft", "known_error": "In our r²SCAN tests, work functions were 0.2 eV too low on average and up to 0.7 (37 faces of 16 crystals), and five elements' mean surface energies within 21% of measurement; compounds' are untested."}, "notes": ["The surface stress is rough: in our test on one face of a metal, it went from 0.8 to 1.9 N/m with the mesh and the thickness.", "The cut leaves half of one plane on each side, and a face that ends in a whole plane can have very different values.", "The cut breaks 14.2 Sc–Al (3.16 Å), 14.2 Sc–Hf (3.16 Å), 7.1 Hf–Al (3.16 Å), 7.1 Sc–Sc (3.16 Å), 3.5 Hf–C (2.24 Å) and 3.5 Sc–C (2.23 Å) bonds per nm², for the two new faces together.", "The slab is bare and stoichiometric. A learned potential (PET-OMat) chose its cut and starting positions, from which r²SCAN relaxed it. A reconstruction may have been missed, and no other thickness was tried.", "The values leave out spin–orbit coupling."], "values": {"surface_energy_J_per_m2": 2.33, "work_function_eV": 3.55, "tensile_surface_stress_averaged_over_directions_N_per_m": 0.6, "outer_atoms_move_out_from_slab_middle_A": {"Sc": 0.01, "Hf": -0.24}}, "structure": {"cell": {"a": 4.466, "c": 4.481}, "sites": [["Sc", "2e", 0, 0.5, 0.5], ["Hf", "1a", 0, 0, 0], ["Al", "1c", 0.5, 0.5, 0], ["C", "1b", 0, 0, 0.5]], "relaxed_in": "r²SCAN", "starting_structure": "a calculated one from the Alexandria database", "slab": {"atoms": 50, "thickness_A": 15.8, "surface_cell": {"a": 6.33, "b": 8.93, "gamma": 90.0}}}, "ground_state": {"method": "r²SCAN", "program": "dft", "energy_above_hull_meV_per_atom": 31, "magnetic_order": "none"}, "notes_on_the_results": {"notes": ["Another cut of this face gives 2.32 J/m², as the mean of its two sides.", "Another cut of this face gives 2.23 J/m², as the mean of its two sides."]}, "run_times": {"this_property": ["The learned potential PET-OMat, first guess at the structure, which DFT may not use (5 atoms): 8 s on 4 vCPUs (AMD EPYC).", "The learned potential PET-OMat, screening and relaxations of candidate slabs, 3 runs (at most 112 atoms): from 34 s (1 face) to 2.6 min (12 faces) on 16 vCPUs, summing to 3.8 min.", "r²SCAN relaxation in a fixed cell, 5 runs (cell with vacuum): from 23 s (15 atoms, 81 k-points, 5 steps) to 5.8 min (50 atoms, 27 k-points, 6 steps) on 16 vCPUs (Intel Xeon), summing to 9.5 min.", "r²SCAN single point, 6 runs: from 26 s (10 atoms, 1,323 k-points) to 4.5 min (50 atoms, 65 k-points, cell with vacuum) on 16 vCPUs (Intel Xeon), summing to 9.3 min.", "r²SCAN single point, 4 runs: from 33 s (5 atoms, 2,535 k-points) to 87 s (15 atoms, 169 k-points, cell with vacuum) on 4 vCPUs (Intel Xeon), summing to 3.9 min.", "Together these used 6.3 vCPU-hours.", "These runs were for 5 cuts of its faces together."]}}